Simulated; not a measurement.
{"formula": "LiTlS", "space_group": "P4/nmm", "property": "effective masses", "method": {"name": "r²SCAN+rVV10 without spin–orbit coupling or phonons, as the bare bands' conductivity masses, averaged over each edge's carriers at 300 K", "program": "The DFT code and BoltzTraP2 26.3.1", "known_error": "In our tests against HSE06 with spin–orbit coupling, r²SCAN's mean masses were 8% off for the electrons of 12 semiconductors and 13% off for the holes of nine, which were mostly too light."}, "notes": ["A carrier's mass is the harmonic mean over directions.", "The distance to the next band is the least at one k-point, among the states within 0.1 eV of the edge.", "Spin–orbit coupling on its heavy atoms can change the masses markedly.", "Coordinates of k are in the reciprocal axes of the conventional cell.", "The remaining notes are on the crystal's structure and ground state.", "The gap in r²SCAN+rVV10 is typically 20 to 30% too narrow, by our tests.", "With spin–orbit coupling a gap in r²SCAN+rVV10 is usually too narrow, so it needn't be nearer the real one than the gap without."], "structure": {"origin_choice": 2, "cell": {"a": 3.919, "c": 8.35}, "sites": [["Li", "2a", 0.75, 0.25, 0], ["Tl", "2c", 0.25, 0.25, 0.3427], ["S", "2c", 0.25, 0.25, 0.8288]], "relaxed_in": "r²SCAN+rVV10", "starting_structure": "a calculated one, made by putting other elements into a structure from the Materials Project or the Crystallography Open Database and relaxing it with the learned potential PET-OMat"}, "values": {"electron_mass_mₑ": 0.28, "electron_masses_by_direction_mₑ": {"in the ab plane": 0.26, "along c": 0.33}, "electron_density_of_states_mass_mₑ": 0.78, "effective_density_of_conduction_states_at_300_K_per_cm3": 1.7e+19, "conduction_bottom_at": "near k = (0.37, 0.37, 0.5)", "distance_to_the_next_conduction_band_eV": 0.78, "hole_mass_mₑ": 0.79, "hole_masses_by_direction_mₑ": {"in the ab plane": 0.67, "along c": 1.2}, "hole_density_of_states_mass_mₑ": 1.1, "effective_density_of_valence_states_at_300_K_per_cm3": 2.9e+19, "valence_top_at": "Γ", "distance_to_the_next_valence_band_eV": 0.33}, "ground_state": {"method": "r²SCAN+rVV10", "program": "dft", "energy_above_hull_meV_per_atom": 34, "magnetic_order": "none"}, "run_times": {"this_property": ["r²SCAN+rVV10 single point with band energies, 2 runs (6 atoms, 64 k-points): 6 s (bands at 1 k-point) and 8 s (bands at 50 k-points) on 4 vCPUs (Intel Xeon).", "r²SCAN+rVV10 single point with band energies, 5 runs (6 atoms, 64 k-points): from 4 s (bands at 227 k-points) to 7 s (bands at 255 k-points) on 16 vCPUs (Intel Xeon), summing to 27 s.", "BoltzTraP2, band interpolation and Boltzmann transport (6 atoms, 4 bands, 748 irreducible k-points): 20 s on 4 vCPUs (AMD EPYC).", "Together these used 9.5 vCPU-minutes."]}}